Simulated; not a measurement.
{"formula": "FeRuTe4", "space_group": "P2/m", "property": "phonon spectrum", "method": {"name": "harmonic phonons by finite displacements in r²SCAN", "program": "The DFT code for the forces and phonopy 4.13 for the interpolation, with our own scripts for the force constants and sums", "known_error": "In our tests of r²SCAN on insulators without moments, the highest optical frequency at Γ, without any longitudinal shift, was typically 1.3% from the measured one (91 crystals) and the entropy at 298 K 1.2% (62), with nine in ten within about 6 and 4%, but one soft polar mode was 30% too low."}, "notes": ["The force constants are from frozen waves at 8 distinct wavevectors, on a superlattice that is at least 7 Å across.", "The LO–TO splitting is from Born charges and ε∞ found by perturbation theory with r²SCAN.", "The optical frequencies at Γ are without the shift of the longitudinal modes.", "On a superlattice under 10 Å across the displacements may be off by 5% or more, since it has few of the long waves on which they rest.", "The sums over the modes are given whether or not the crystal survives to each temperature, and leave out anharmonicity and thermal expansion.", "An instability between the calculated wavevectors could be missed, as could a weak one to a uniform strain.", "The Debye temperature is that of a Debye spectrum with the same mean frequency, and can lie far from the usual one, which rests on the sound waves.", "The dispersion's lines are in the reciprocal axes of the conventional cell, and run from Γ up to the wave that doubles the primitive cell. A point with * is interpolated, which is least sure for the lowest branches, and can make a real mode imaginary. At ζ = 0 the longitudinal modes have their shift for that direction. On a superlattice under 10 Å across, a low mode with * can be off by half or more, as one was in our test of HfVGe.", "Wavevectors q are in the reciprocal axes of the conventional cell.", "The values leave out spin–orbit coupling."], "caution": "The crystal's structure or ground state is in some doubt; see the notes after the results.", "values": {"has_imaginary_modes": false, "highest_frequency_cm-1": 293, "optical_frequencies_at_gamma_cm-1": [110, 123, 130, 148, 149, 154, 169, 184, 199, 204, 210, 219, 239, 251, 261], "highest_longitudinal_frequency_at_gamma_cm-1": 293, "frequencies_at_zone_boundary_cm-1": {"q = (0, 0, 1/2)": [64, 70, 78, 82, 122, 137, 138, 151, 151, 160, 178, 185, 210, 230, 240, 241, 245, 286], "q = (1/2, 0, 0)": [78, 85, 92, 93, 124, 130, 133, 136, 139, 147, 191, 192, 223, 231, 233, 241, 256, 271], "q = (1/2, 0, 1/2)": [82, 88, 104, 107, 107, 108, 124, 145, 154, 159, 183, 188, 220, 232, 234, 244, 260, 277], "q = (1/2, 1/2, 0)": [91, 91, 116, 122, 147, 150, 151, 154, 161, 168, 179, 185, 198, 214, 221, 226, 252, 253], "q = (0, 1/2, 1/2)": [97, 100, 133, 135, 138, 145, 152, 155, 166, 169, 169, 182, 206, 219, 226, 240, 257, 260], "q = (0, 1/2, 0)": [99, 102, 113, 133, 143, 143, 145, 161, 166, 170, 174, 180, 197, 217, 226, 234, 252, 260], "q = (1/2, 1/2, 1/2)": [110, 110, 110, 118, 126, 133, 138, 152, 178, 178, 178, 192, 205, 215, 231, 233, 254, 254]}, "dispersion_cm-1": {"(ζ, 0, 0)": {"ζ = 0": [0, 0, 0, 110, 123, 130, 148, 149, 158, 169, 184, 202, 204, 213, 219, 251, 258, 271], "ζ = 1/8*": [24, 27, 38, 108, 122, 130, 139, 148, 160, 170, 182, 198, 210, 216, 220, 250, 258, 271], "ζ = 1/4*": [47, 53, 73, 102, 120, 126, 131, 148, 153, 170, 183, 195, 217, 222, 223, 248, 258, 271], "ζ = 3/8*": [66, 75, 94, 100, 115, 122, 130, 142, 147, 157, 188, 194, 222, 228, 230, 244, 257, 271], "ζ = 1/2": [78, 85, 92, 93, 124, 130, 133, 136, 139, 147, 191, 192, 223, 231, 233, 241, 256, 271]}, "(0, ζ, 0)": {"ζ = 0": [0, 0, 0, 111, 123, 130, 148, 149, 154, 169, 184, 199, 204, 210, 219, 239, 261, 274], "ζ = 1/8*": [28, 37, 50, 121, 123, 132, 147, 151, 155, 168, 183, 199, 200, 210, 221, 238, 260, 273], "ζ = 1/4*": [56, 69, 95, 123, 136, 142, 144, 153, 156, 167, 181, 193, 197, 210, 224, 236, 256, 270], "ζ = 3/8*": [82, 93, 120, 129, 136, 142, 148, 157, 164, 168, 177, 185, 197, 214, 229, 230, 253, 264], "ζ = 1/2": [99, 102, 113, 133, 143, 143, 145, 161, 166, 170, 174, 180, 197, 217, 226, 234, 252, 260]}, "(0, 0, ζ)": {"ζ = 0": [0, 0, 0, 110, 125, 130, 148, 149, 155, 169, 184, 200, 204, 215, 219, 240, 251, 293], "ζ = 1/8*": [17, 23, 36, 106, 120, 132, 149, 151, 155, 168, 181, 200, 202, 220, 220, 241, 250, 292], "ζ = 1/4*": [34, 44, 69, 96, 111, 134, 150, 150, 158, 169, 172, 194, 206, 224, 228, 244, 248, 290], "ζ = 3/8*": [50, 64, 82, 90, 108, 136, 146, 151, 157, 161, 174, 188, 209, 228, 235, 244, 245, 287], "ζ = 1/2": [64, 70, 78, 82, 122, 137, 138, 151, 151, 160, 178, 185, 210, 230, 240, 241, 245, 286]}}, "density_of_states": {"bin_width_cm-1": 20, "percent_of_modes": [0, 0, 1, 3, 8, 8, 14, 14, 12, 7, 8, 11, 10, 4, 0]}, "mean_frequency_cm-1": 169, "mean_frequency_by_element_cm-1": {"Fe": 234, "Ru": 195, "Te": 147}, "debye_temperature_of_the_mean_frequency_K": 325, "widest_gap_cm-1": 0, "zero_point_energy_meV_per_atom": 31.5, "vibrational_free_energy_meV_per_atom": {"50 K": 31, "100 K": 28, "200 K": 10, "298 K": -18, "600 K": -149, "1000 K": -381}, "vibrational_entropy_J_per_K_mol_atoms": {"50 K": 2.5, "100 K": 10.0, "200 K": 23.3, "298 K": 32.4, "600 K": 49.2, "1000 K": 61.9}, "isochoric_heat_capacity_J_per_K_mol_atoms": {"50 K": 6.2, "100 K": 15.6, "200 K": 21.9, "298 K": 23.5, "600 K": 24.6, "1000 K": 24.8}, "isochoric_specific_heat_at_298_K_J_per_g_K": 0.211, "mean_on_site_force_constant_N_per_m": {"Fe": 188, "Ru": 241, "Te": 176}, "rms_displacement_along_one_axis_at_298_K_Å": {"Fe": 0.062, "Ru": 0.057, "Te": 0.063}, "rms_displacement_along_one_axis_at_0_K_Å": {"Fe": 0.038, "Ru": 0.031, "Te": 0.032}, "rms_displacement_by_axis_at_298_K_Å": {"Fe": {"a": 0.061, "b": 0.064, "c": 0.059}, "Ru": {"a": 0.057, "b": 0.058, "c": 0.056}, "Te": {"a": 0.062, "b": 0.065, "c": 0.061}}}, "structure": {"cell": {"a": 5.299, "b": 3.96, "c": 6.347, "beta": 90.15}, "sites": [["Fe", "1a", 0, 0, 0], ["Ru", "1h", 0.5, 0.5, 0.5], ["Te", "2m", 0.2161, 0, 0.3603], ["Te", "2n", 0.2732, 0.5, 0.8695]], "relaxed_in": "r²SCAN", "starting_structure": "a calculated one from the Open Quantum Materials Database"}, "ground_state": {"method": "r²SCAN", "program": "dft", "energy_above_hull_meV_per_atom": 20, "magnetic_order": "none"}, "notes_on_the_results": {"notes": ["The zone's boundary is listed only where a wave doubles the cell. The softest mode there has 70% of its kinetic energy on Te and 30% on Ru, and moves the atoms mostly along b.", "The spectrum has no gap wider than 6 cm⁻¹.", "The remaining notes are on the crystal's structure and ground state.", "In r²SCAN, a gap as narrow as this crystal's is often half the real one, or less."]}, "run_times": {"this_property": ["r²SCAN single point, 17 runs (6 atoms, 384 k-points): 35 to 74 s each on 4 vCPUs (AMD EPYC), summing to 19 min.", "r²SCAN single point, 42 runs (12 atoms, 192 k-points): 20 to 38 s each on 16 vCPUs (AMD EPYC), summing to 19 min.", "r²SCAN DFPT permittivity and Born charges with their ground state (6 atoms, 160 k-points, 936-point k-mesh for the density and further k-points of its own for the field's response): 89 s on 16 vCPUs (AMD EPYC).", "phonopy, phonon spectrum and thermal properties from given force constants (6 atoms): 2 s on 4 vCPUs (AMD EPYC).", "phonopy, phonon density of states from given force constants (6 atoms): 2 s on 4 vCPUs (AMD EPYC).", "phonopy, phonon dispersion from given force constants (6 atoms): 2 s on 4 vCPUs (AMD EPYC).", "Together these used 6.8 vCPU-hours."]}}